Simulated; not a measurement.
{"formula": "Y6Mg23Pt", "space_group": "Fm-3m", "property": "relaxed structure and formation energy", "method": {"name": "r²SCAN", "program": "dft", "known_error": "On alloys and other crystals with few anions or none in our tests, it missed measured formation enthalpies by 0.05 eV per atom and volumes by 1.5% on average. Its competing phases and elements may have used any of our builds. Put on one zero, their energies agreed within 0.13 meV per atom in nine of ten, but about one magnetic run in fifty ended in another state."}, "notes": ["A learned potential took the relaxation's first steps, and DFT finished it. No distortion of lower symmetry was looked for, except any that an order of spins or orbitals brings, so the crystal may be unstable against one.", "The values with spin–orbit coupling rest on a further run, with no atom moved. All the others leave it out.", "The hull is built from a list of measured and predicted phases of these elements, in the same method. Most of those were relaxed by a learned potential and then loosely by DFT, which in a few left the potential's cell as it was.", "In our tests the cohesive energies of 22 transition metals missed by 0.4 eV per atom on average, and a compound carries its elements' errors in proportion.", "The states at the Fermi level are averaged over about 0.1 eV.", "A label such as Mg1 counts that element's sites, in the structure's order.", "The formation energy is relative to hcp Y (ferromagnetic in r²SCAN, unlike the real metal; the moments lower that metal by about 40 meV per Y atom), hcp Mg and fcc Pt.", "Our list of phases has no other structure of this formula, so none was compared."], "structure": {"cell": {"a": 14.318}, "sites": [["Y", "24e", 0.3041, 0, 0], ["Mg", "4a", 0, 0, 0], ["Mg", "24d", 0, 0.25, 0.25], ["Mg", "32f", 0.1206, 0.1206, 0.1206], ["Mg", "32f", 0.3298, 0.3298, 0.3298], ["Pt", "4b", 0.5, 0.5, 0.5]], "relaxed_in": "r²SCAN", "before_relaxation": {"source": "a guess, made by putting other elements into another crystal's structure, and relaxing or resizing it with learned potentials", "space_group": "Fm-3m", "cell": {"a": 14.323}, "sites": [["Y", "24e", 0.3031, 0, 0], ["Mg", "4a", 0, 0, 0], ["Mg", "24d", 0, 0.25, 0.25], ["Mg", "32f", 0.1196, 0.1196, 0.1196], ["Mg", "32f", 0.3292, 0.3292, 0.3292], ["Pt", "4b", 0.5, 0.5, 0.5]]}}, "values": {"formation_energy_eV_per_atom": -0.171, "energy_above_hull_meV_per_atom": 0, "cohesive_energy_eV_per_atom": 2.5, "band_gap_eV": 0.0, "states_at_fermi_level_per_eV_per_atom": 0.78, "unenhanced_sommerfeld_coefficient_mJ_per_K2_per_mol_of_atoms": 1.84, "density_g_per_cm3": 2.91, "volume_Å3_per_atom": 24.46, "magnetic_order": "none", "formation_energy_with_spin_orbit_eV_per_atom": -0.171, "band_gap_with_spin_orbit_eV": 0.0, "states_at_fermi_level_with_spin_orbit_per_eV_per_atom": 0.72, "dimensions_of_bonding": 3, "is_polar": false, "nearest_neighbours_Å": {"Y–Pt": 2.81, "Mg–Mg": 2.92}, "neighbours": {"Y": "1 Pt at 2.81 Å and 12 Mg (4 at 3.47, 4 at 3.59 and 4 at 3.66 Å)", "Mg1": "8 Mg at 2.99 Å [cube]", "Mg2": "8 Mg (4 at 2.92 and 4 at 3.14 Å) and 4 Y at 3.66 Å [icosahedron]", "Mg3": "10 Mg at 2.99 to 3.45 Å and 3 Y at 3.59 Å", "Mg4": "9 Mg (3 at 2.92, 3 at 3.16 and 3 at 3.23 Å) and 3 Y at 3.47 Å [icosahedron]", "Pt": "6 Y at 2.81 Å [octahedron]"}, "shortest_distances_of_other_pairs_Å": {"Y–Y": 3.97}, "lowest_mixture_of_other_formulas": [{"formula": "Y2Mg7", "space_group": "Cmcm", "share_of_atoms": 0.75, "formation_energy_eV_per_atom": -0.092, "structure_is_by_analogy": true}, {"formula": "Y5Mg16Pt5", "space_group": "Cmcm", "share_of_atoms": 0.173, "formation_energy_eV_per_atom": -0.591, "structure_is_by_analogy": true}, {"formula": "Mg", "share_of_atoms": 0.077}], "energy_above_that_mixture_meV_per_atom": 0}, "notes_on_the_results": {"notes": ["The relaxed crystal is itself among the listed phases, one built by analogy with a form of Ce₆Mg₂₃Si.", "No lower state came from starting with parallel or opposed spins."]}, "run_times": {"relaxation_and_ground_state": ["The learned potential PET-MAD, first guess at the structure, which DFT may not use (30 atoms): 13 s on 4 vCPUs (Intel Xeon).", "r²SCAN single point, 2 runs (30 atoms): 10 s (4×4×4 k-mesh, light settings) and 19 s (16 k-points, spin-polarised) on 4 vCPUs (AMD EPYC).", "r²SCAN single point, 8 runs: from 5 s (30 atoms, 5×5×5 k-mesh) to 48 s (60 atoms, 32 k-points, spin-polarised, light settings) on 16 vCPUs, summing to 3.5 min.", "r²SCAN relaxation (30 atoms, 4×4×4 k-mesh, 4 steps): 20 s on 16 vCPUs (Intel Xeon).", "r²SCAN single point with band energies (30 atoms, 4×4×4 k-mesh, bands at 32 k-points): 32 s on 16 vCPUs (Intel Xeon).", "r²SCAN single point with density of states (30 atoms, 3×3×3 k-mesh, 6×6×6 k-mesh for the density of states): 12 s on 16 vCPUs (AMD EPYC).", "r²SCAN+SOC single point with density of states (30 atoms, 3×3×3 k-mesh, 6×6×6 k-mesh for the density of states): 17 s on 16 vCPUs (AMD EPYC).", "Together these used 81 vCPU-minutes."]}}